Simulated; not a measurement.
{"formula": "La2MgCu2", "space_group": "P4/mbm", "property": "electric field gradients and quadrupole couplings", "method": {"name": "r²SCAN", "program": "dft", "known_error": "In our tests on 74 crystals, 83 quadrupole couplings of various elements lay typically 10% from the measured ones, and within 25% four times in five, though small ones can be far off."}, "notes": ["The gradients are for atoms at rest. Vzz is the tensor's principal value of largest size. A coupling is the size of eQVzz/h, for the isotope's tabulated quadrupole moment Q (Stone, IAEA, INDC(NDS)-0833, 2021)."], "caution": "Some of these results are doubtful; see the notes after them.", "values": {"sites": {"La": {"Vzz_1e21_V_per_m2": 4.79, "asymmetry": 0.24, "isotope": "139La", "quadrupole_coupling_size_MHz": 23.9, "highest_NQR_line_MHz": 5.09}, "Mg": {"Vzz_1e21_V_per_m2": 0.65, "asymmetry": 0.0, "isotope": "25Mg", "quadrupole_coupling_size_MHz": 3.11, "highest_NQR_line_MHz": 0.934}, "Cu": {"Vzz_1e21_V_per_m2": 4.82, "asymmetry": 0.37, "Vzz_axis": "along c", "isotope": "63Cu", "quadrupole_coupling_size_MHz": 25.6, "highest_NQR_line_MHz": 13.1}}}, "structure": {"cell": {"a": 7.986, "c": 3.869}, "sites": [["La", "4g", 0.1726, 0.6726, 0], ["Mg", "2b", 0, 0, 0.5], ["Cu", "4h", 0.3817, 0.8817, 0.5]], "relaxed_in": "r²SCAN", "starting_structure": "a measured one from the Crystallography Open Database"}, "ground_state": {"method": "r²SCAN", "program": "dft", "energy_above_hull_meV_per_atom": 0, "magnetic_order": "none"}, "notes_on_the_results": {"notes": ["By Löwdin's projections, Cu's d orbitals hold 9.70 electrons, and dxy + dx²−y² − (dxz + dyz)/2 − dz² is +0.01, with z along the axis of Vzz. These counts move charge from anions to cations, so they compare only between sites with like neighbours, and to about 0.03 electron. A positive imbalance makes Vzz more positive, but uneven p orbitals, which aren't counted, often outweigh it.", "At La and Mg, a coarser mesh of k-points may change the gradient by up to a quarter, or by 0.04 × 10²¹ V/m² where it is small."]}, "run_times": {"this_property": ["r²SCAN single point with electric field gradients (10 atoms, 1,584 k-points): 41 s on 16 vCPUs (Intel Xeon).", "r²SCAN single point with electric field gradients (10 atoms, 704 k-points): 19 s on 4 vCPUs (AMD EPYC).", "r²SCAN single point (10 atoms, 350 k-points): 16 s on 4 vCPUs (AMD EPYC).", "Together these used 13 vCPU-minutes."]}}